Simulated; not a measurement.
{"formula": "CuAlS2", "space_group": "I-42d", "property": "the elastic constants, and the bulk, shear and Young's moduli", "method": {"name": "small strains, starting from the crystal as relaxed in vdW-DF2", "program": "VASP 6.6.1", "run_in": "vdW-DF2", "as_run": ["VASP strained the relaxed crystal, in vdW-DF2."], "in_general": "The cell is strained slightly along each independent direction, its atoms are relaxed, and the elastic constants are read from the stresses, in the ground state's own method and magnetic order. The moduli are Hill's means for a dense polycrystal at 0 K. They say how a perfect crystal gives at first, and nothing of when it yields or breaks. Our DFT code, VASP or ABINIT gives the forces and stresses, and our own scripts fit the constants to them. Outside our DFT code they also relax the atoms, and they correct VASP's stress for its cutoff."}, "notes": ["VASP strained the relaxed crystal, in vdW-DF2."], "structure": {"cell": {"a": 5.486, "c": 10.706}, "sites": [["Cu", "4a", 0, 0, 0], ["Al", "4b", 0, 0, 0.5], ["S", "8d", 0.2667, 0.25, 0.125]], "relaxed_in": "vdW-DF2", "starting_structure": "a measured one from the Crystallography Open Database"}, "values": {"bulk_modulus_in_GPa": 66, "shear_modulus_in_GPa": 33, "Young's_modulus_in_GPa": 85}, "notes_on_the_results": {"notes": ["Elastic constants in GPa (atoms relaxed under strains of about 1%, x along a and y in the plane of a and b): C₁₁ = 91.9, C₁₂ = 49.4, C₁₃ = 53.1, C₃₃ = 96.6, C₄₄ = 45.6, C₆₆ = 44.3.", "A polycrystal, by Hill's mean: bulk modulus 65.7 GPa, shear modulus 33.1 GPa, Young's modulus 85.0 GPa, Poisson's ratio 0.28."]}, "run_times": {"this_calculation": ["The learned potential PET-OMat, finite-difference Hessian to precondition DFT's relaxation, 4 runs (8 atoms): 7 to 8 s each on 4 vCPUs (AMD EPYC), summing to 29 s.", "VASP, vdW-DF2 relaxation in a fixed cell for the elastic constants, 4 runs (8 atoms, 147 k-points): from 98 s to 3.8 min (both of those: 3 steps) on 16 vCPUs, summing to 9.3 min.", "Together these used 2.5 vCPU-hours."]}}